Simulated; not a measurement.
{"formula": "MnCo4Ga3", "space_group": "Pmmm", "property": "magnetocrystalline anisotropy and orbital moments", "method": {"name": "r²SCAN with spin–orbit coupling, in the projected form, by second variation, summed by tetrahedra", "program": "dft", "known_error": "On 20 ferromagnetic metals in our tests, given their measured structures and orders, it had the measured easy direction for 16 and the anisotropy constant within a factor of two for 10, but another order can reverse its sign. r²SCAN has no unique form for spins that can tilt. On 60 random magnets with small cells, in the DFT code but with smearing, older PAW data and coarser k-meshes, the spin–orbit part in its multicollinear form, which we trust less, differed from the projected form's by a median of 21%, and had the other sign for 6. In the projected form, second variation came within 10% of self-consistent runs for 56 of the 58 of those that had both."}, "notes": ["The anisotropy field is 2K/M, the magnetic hardness is √(K/μ₀M²), and the bound on the energy product is for a coercivity as large as that field.", "The anisotropy is for 0 K, and includes the dipolar energy. We haven't tested the orbital moments against measurements.", "The remaining notes are on the crystal's structure and ground state.", "r²SCAN puts the magnetic metals Cr, Fe and Co too low in energy beside many of their compounds, so one that has been made can seem unstable, most of all where that element is among its competing phases.", "r²SCAN can give a metal moments that are too large, or that the real one lacks, and can choose the wrong order."], "values": {"anisotropy_constant_MJ_per_m3": 0.35, "anisotropy_energy_meV_per_magnetic_atom": 0.041, "easy_axis": "a", "hard_axis": "c", "direction_is_clear_of_the_k_point_error": true, "anisotropy_field_T": 1.4, "magnetic_hardness_parameter": 1.06, "bound_on_the_energy_product_kJ_per_m3": 78, "spin_magnetisation_T": 0.63, "orbital_moments_μB": {"spins along a": {"Mn": 0.018, "Co1": 0.021, "Co2": 0.058, "Co3": 0.032}, "spins along b": {"Mn": 0.016, "Co1": 0.019, "Co2": 0.054, "Co3": 0.035}}}, "structure": {"cell": {"a": 2.946, "b": 3.997, "c": 7.98}, "sites": [["Mn", "1a", 0, 0, 0], ["Co", "1f", 0.5, 0.5, 0], ["Co", "1h", 0.5, 0.5, 0.5], ["Co", "2s", 0.5, 0, 0.255], ["Ga", "1c", 0, 0, 0.5], ["Ga", "2r", 0, 0.5, 0.2424]], "relaxed_in": "r²SCAN", "starting_structure": "a calculated one from the Alexandria database"}, "ground_state": {"method": "r²SCAN", "program": "dft", "energy_above_hull_meV_per_atom": 8, "magnetic_order": "ferrimagnetic"}, "notes_on_the_results": {"notes": ["In the calculated order, spins are parallel out to 2.51 Å, and opposed in all of the Co2–Co3 pairs at 2.80 Å and in none of the Co1–Co3 pairs at 2.85 Å. An element's sites are numbered as they come in the structure. The real crystal's pattern can be another.", "Spin–orbit coupling is added to the collinear state by second variation. In r²SCAN the spin moments within atomic spheres are Mn 3.33, Co1 1.02, Co2 −1.00, Co3 1.03, Ga2 −0.05 μB. The magnetic atoms are taken to be those of Mn, Co1, Co2 and Co3.", "The easiest direction is a. Spins along b cost 0.041 meV per magnetic atom more, and along c, the hardest, 0.132. The barrier between the first two is K = 0.352 MJ/m³, to within about 0.023 from the k-points and how they are summed.", "In meV per magnetic atom, the energy along b less that along a is made of +0.0340 from spin–orbit coupling in second variation with smearing, −0.0052 from removing the smearing and +0.0125 from the dipolar fields between the atoms (without a sample's shape). Half the change in each element's spin–orbit energy is Mn −0.0110, Co +0.0462, Ga −0.0019. That splits what two elements cause together equally between them, and would add up to the first part if second order were exact.", "Orbital moments are means over a site's atoms, projected on orthogonalised (Löwdin) atomic orbitals, in second variation, and positive where parallel to the atom's spin.", "The dipolar part is summed over the spin density of the run without spin–orbit coupling. It leaves out each atom's field on itself, taking an atom to be all the points that lie nearest to it. With touching spheres as the atoms, it would be +0.0117 meV per magnetic atom, in place of +0.0125.", "In its projected form, r²SCAN sees the spin density only along the direction that is being tested, so a tilt of the spins away from that direction has no exchange field.", "The finest k-mesh has 4,096 points. The directions' energies are summed on it by tetrahedra, which have no smearing but converge more slowly with the k-mesh. The density, the spin and orbital moments and the elements' shares have a Gaussian smearing of 0.1 eV. The PAW data and the cutoff, of 561 eV, are the defaults of the DFT code.", "The remaining notes are on the crystal's structure and ground state.", "The crystal lies 8 meV per atom above another structure of this formula, one built by analogy with a form of NbCo₄Ga₃, in space group R-3m."]}, "run_times": {"this_property": ["r²SCAN single point (8 atoms, 512 k-points, spin-polarised): 56 s on 4 vCPUs (Intel Xeon).", "NumPy and SciPy, dipolar sum over the spin density: 5 s on 4 vCPUs (Intel Xeon).", "r²SCAN single point with force-theorem magnetic anisotropy, continued from the converged state (8 atoms, 512 k-points, 4,096-point k-mesh for the non-self-consistent bands, spin-polarised): 8.2 min on 4 vCPUs (Intel Xeon).", "Together these used 37 vCPU-minutes."]}}